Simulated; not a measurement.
{"formula": "Ba2TiSi2O8", "space_group": "P4bm", "property": "surface energy and band edges", "of": {"face": "(1 1 0)", "terminations": ["half a plane of O, with Ti2O2 at 0.79 Å beneath it as cut", "half a plane of O, with Ba at 0.14 Å beneath it as cut"]}, "method": {"name": "r²SCAN on a slab", "program": "dft"}, "notes": ["Those differ slightly, which adds to the error of any difference between the runs, and can by itself fail a check.", "The cut leaves half of one plane on each side, and a face that ends in a whole plane can have very different values.", "The cut breaks 15.9 Ba–O (2.66 to 3.36 Å), 4.8 Ti–O (1.97 Å) and 1.6 Si–O (1.62 Å) bonds per nm², for the two new faces together.", "The slab's two sides differ, so its energy and stress are their means, and any pair of numbers is in the order of the terminations.", "The slab is bare and stoichiometric. A learned potential (PET-OMat) chose its cut and starting positions, from which r²SCAN relaxed it, with its middle held.", "The remaining notes are on the crystal's structure and ground state.", "In a wide-gap oxide of Ti, V, Nb, Ta, Mo or W, the gap in r²SCAN is typically 0 to 15% below the measured edge of absorption, by our tests."], "caution": "Some of these results are doubtful; see the notes after them.", "values": {"mean_surface_energy_J_per_m2": null, "ionisation_energy_eV": null, "electron_affinity_eV": null}, "structure": {"cell": {"a": 8.552, "c": 5.214}, "sites": [["Ba", "4c", 0.1731, 0.6731, 0], ["Ti", "2a", 0, 0, 0.4596], ["Si", "4c", 0.3719, 0.8719, 0.4831], ["O", "2a", 0, 0, 0.7833], ["O", "2b", 0.5, 0, 0.3673], ["O", "4c", 0.3736, 0.8736, 0.7884], ["O", "8d", 0.0772, 0.2073, 0.3518]], "relaxed_in": "r²SCAN", "starting_structure": "a measured one from the Crystallography Open Database", "slab": {"atoms": 104, "thickness_A": 12.1, "surface_cell": {"a": 10.43, "b": 12.09, "gamma": 90.0}}}, "ground_state": {"method": "r²SCAN", "program": "dft", "energy_above_hull_meV_per_atom": 0, "magnetic_order": "none"}, "notes_on_the_results": {"notes": ["More than 3.5 Å below the face, neighbouring atoms move 0.6 Å against each other as the slab relaxes, so it may no longer be a piece of this crystal. So its figures are unreliable, and none is given as a value."], "on_the_method": {"known_error": "None applies, since it gives no value."}}, "run_times": {"this_property": ["The learned potential PET-OMat, first guess at the structure, which DFT may not use (26 atoms): 9 s on 4 vCPUs (AMD EPYC).", "The learned potential PET-OMat, screening and relaxations of candidate slabs, 6 runs: from 2.6 min (at most 128 atoms, 1 face) to 16 min (at most 128 atoms, 10 faces) on 16 vCPUs (AMD EPYC), summing to 40 min.", "r²SCAN single point, 12 runs: from 15 s (52 atoms, 6 k-points, cell with vacuum) to 16 min (130 atoms, 42 k-points, cell with vacuum) on 16 vCPUs (AMD EPYC), summing to 40 min.", "r²SCAN single point, 5 runs: from 21 s to 36 s (both of those: 26 atoms, 36 k-points) on 4 vCPUs (AMD EPYC), summing to 2.4 min.", "r²SCAN relaxation in a fixed cell, 3 runs (cell with vacuum): from 60 s (52 atoms, 8 k-points, 7 steps) to 3.4 min (104 atoms, 4 k-points, 12 steps) on 16 vCPUs (AMD EPYC), summing to 5.5 min.", "r²SCAN single point with band energies (78 atoms, 12 k-points, bands at 29 k-points, cell with vacuum): 2.5 min on 16 vCPUs (AMD EPYC).", "r²SCAN single point with band energies (26 atoms, 16 k-points, bands at 1 k-point): 16 s on 4 vCPUs (AMD EPYC).", "HSE06 single point with band energies (26 atoms, 16 k-points, bands at 5 k-points): 54 s on 16 vCPUs (AMD EPYC).", "HSE06 single point (52 atoms, 6 k-points, cell with vacuum): 11 min on 16 vCPUs (AMD EPYC).", "r²SCAN single point, 2 runs (78 atoms, cell with vacuum): 2.0 min (9 k-points) and 8.7 min (49 k-points) on 16 vCPUs (AMD EPYC).", "Together these used 29 vCPU-hours.", "These runs were for 5 cuts of its faces together."]}}